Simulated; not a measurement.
{"formula": "PbCuF5", "space_group": "P-1", "property": "relaxed structure and formation energy", "method": {"name": "r²SCAN+U (U = 3 eV on Cu)", "program": "dft", "known_error": "On oxides, oxysalts and halides of mono- and divalent Cu in our tests, each left out of the fit of its elements' energies, it missed measured formation enthalpies by 0.02 eV per atom on average. Its competing phases and elements may have used any of our builds. Put on one zero, their energies agreed within 0.13 meV per atom in nine of ten, but about one magnetic run in fifty ended in another state."}, "notes": ["A learned potential took the relaxation's first steps, and DFT finished it. No distortion of lower symmetry was looked for, except any that an order of spins or orbitals brings, so the crystal may be unstable against one.", "The values with spin–orbit coupling rest on a further run, with no atom moved and the spins started along c. All the others leave it out. In our tests on four compounds of Pb, formation energies lay 0.12 eV per atom below measured enthalpies on average without the coupling, and 0.03 below with it.", "The hull is built from a list of measured and predicted phases of these elements, in the same method. Most of those were relaxed by a learned potential and then loosely by DFT, which in a few left the potential's cell as it was.", "The energies of the metals with a U, and of O₂, F₂ and Cl₂, each have a shift that is fitted to measured formation enthalpies.", "A label such as Cu1 counts that element's sites, in the structure's order.", "The formation energy is relative to fcc Pb, Cu's fitted energy and F₂'s fitted energy.", "Its gap is called direct or indirect in the zone of the magnetic cell, which is twice as large as the crystal's primitive cell and folds its bands.", "In our tests on five chlorides and bromides, the gap in r²SCAN with a U was up to 1.5 eV too narrow. We have tested no fluoride, whose gap may be several eV too narrow.", "r²SCAN+U can choose the wrong magnetic order, or give one to a crystal that really has none.", "Where Cu is beyond divalent, the gap and the moments can be false: r²SCAN with a U gave both to LaCuO₃, whose films are paramagnetic metals (Wang et al., arXiv:2504.07369, 2025).", "With a U, an order of the d orbitals can distort a crystal far more than it really does."], "caution": "Some of these results are doubtful; see the notes after them.", "values": {"formation_energy_eV_per_atom": -2.035, "energy_above_hull_meV_per_atom": 100, "band_gap_eV": 0.18, "gap_is_direct": false, "least_direct_gap_eV": 0.22, "density_g_per_cm3": 5.93, "volume_Å3_per_atom": 14.63, "magnetic_order": "antiferromagnetic", "kind_of_order_is_decided_in_this_method": true, "net_moment_μB_per_formula_unit": 0.0, "formation_energy_with_spin_orbit_eV_per_atom": -1.985, "band_gap_with_spin_orbit_eV": 0.19, "dimensions_of_bonding": 3, "is_polar": false, "nearest_neighbours_Å": {"Cu–F": 1.86, "Pb–F": 2.21}, "neighbours": {"Pb": "7 F at 2.21 to 2.37 Å", "Cu1": "6 F (2 at 1.86, 2 at 2.05 and 2 at 2.15 Å) [CuF₆ octahedron, uneven bonds, angles 79 to 101°]", "Cu2": "6 F (2 at 1.88, 2 at 1.94 and 2 at 2.27 Å) [CuF₆ octahedron, uneven bonds, angles 79 to 101°]", "F1": "2 Cu at 1.94 and 2.05 Å (141° apart) and 1 Pb at 2.36 Å", "F2 and F3": "1 Cu at 1.86 to 1.88 Å and 1 Pb at 2.21 to 2.22 Å (Cu–F–Pb 156 to 164°)", "F4 and F5": "1 Cu at 2.15 to 2.27 Å and 2 Pb at 2.27 to 2.37 Å"}, "shortest_distances_of_other_pairs_Å": {"Pb–Cu": 3.54, "Cu–Cu": 3.77, "Pb–Pb": 3.84}, "lowest_mixture_of_other_formulas": [{"formula": "PbF3", "space_group": "C2/m", "share_of_atoms": 0.571, "formation_energy_eV_per_atom": -2.327, "structure_is_from": "our own calculations"}, {"formula": "CuF2", "space_group": "P2_1/c", "share_of_atoms": 0.429, "formation_energy_eV_per_atom": -1.878, "structure_is_from": "the Materials Project"}], "energy_above_that_mixture_meV_per_atom": 100}, "structure": {"cell": {"a": 5.566, "b": 5.573, "c": 7.533, "alpha": 70.73, "beta": 70.3, "gamma": 75.13}, "sites": [["Pb", "2i", 0.4416, 0.5531, 0.252], ["Cu", "1a", 0, 0, 0], ["Cu", "1b", 0, 0, 0.5], ["F", "2i", 0.0885, 0.8955, 0.2608], ["F", "2i", 0.1449, 0.3018, 0.3594], ["F", "2i", 0.2204, 0.2438, 0.8976], ["F", "2i", 0.3336, 0.7061, 0.9513], ["F", "2i", 0.3804, 0.7293, 0.5128]], "relaxed_in": "r²SCAN+U (U = 3 eV on Cu)", "before_relaxation": {"source": "a calculated one from the Alexandria database", "space_group": "C2/c", "cell": {"a": 9.238, "b": 6.601, "c": 7.993, "beta": 115.73}, "sites": [["Pb", "4e", 0, 0.4485, 0.25], ["Cu", "4a", 0, 0, 0], ["F", "4e", 0, 0.0744, 0.25], ["F", "8f", 0.012, 0.2934, 0.971], ["F", "8f", 0.2286, 0.021, 0.6173]]}}, "notes_on_the_results": {"notes": ["The crystal's relaxation began in space group C2/c with 14 atoms in the primitive cell, and didn't keep that symmetry.", "Through its 7 F, Pb shares edges with 2 Pb and 2 Cu, and corners with 4 Cu. Through its 6 F, each Cu shares edges with 2 Pb, and corners with 4 Pb and 2 Cu (Cu–F–Cu 141°).", "No other structure of this formula was found to lie lower.", "Occupations of the d shells' natural orbitals, out of 1 for each spin, with U = 3 eV on Cu: Cu2, majority 1.00, 0.99 × 3, 0.98 and minority 1.00 × 2, 0.99, 0.98, 0.24; Cu1, majority 0.99 × 4, 0.98 and minority 1.00, 0.99 × 3, 0.23.", "The electrons with a U may settle in several states, and this is the lowest that a search found in this cell. The orbitals with a U have less symmetry than the starting structure, and the atoms were free to follow.", "Spin–orbit coupling changes the gap by at most a third, and on average narrows the direct gaps by under a third of the least one, so the bands are taken not to be inverted by it. Its band edges weren't searched for again with spin–orbit coupling, so its gap with that may be too wide."]}, "run_times": {"relaxation_and_ground_state": ["The learned potential PET-MAD, first guess at the structure, which DFT may not use (14 atoms): 12 s on 4 vCPUs (Intel Xeon).", "r²SCAN+U single point, 5 runs (14 atoms): from 18 s (144 k-points, light settings) to 30 s (48 k-points, spin-polarised) on 4 vCPUs (Intel Xeon), summing to 2.0 min.", "r²SCAN+U single point, 43 runs: from 7 s (14 atoms, 144 k-points, light settings) to 3.2 min (28 atoms, 192 k-points, spin-polarised) on 16 vCPUs, summing to 27 min.", "r²SCAN+U search for the lowest filling of the orbitals, 3 runs (spin-polarised, light settings): from 28 s (14 atoms, 12 k-points) to 71 s (28 atoms, 8 k-points) on 4 vCPUs (Intel Xeon), summing to 2.3 min.", "r²SCAN+U relaxation, 6 runs (spin-polarised): from 36 s (14 atoms, 192 k-points, 3 steps) to 10 min (28 atoms, 112 k-points, 13 steps) on 16 vCPUs (Intel Xeon), summing to 25 min.", "r²SCAN+U single point with band energies, 4 runs (28 atoms, spin-polarised): from 13 s (30 k-points, bands at 14 k-points) to 2.0 min (105 k-points, bands at 204 k-points) on 16 vCPUs, summing to 4.3 min.", "r²SCAN+U+SOC single point with band energies (28 atoms, 30 k-points, bands at 14 k-points): 3.2 min on 16 vCPUs (Intel Xeon).", "Together these used 16 vCPU-hours."]}}